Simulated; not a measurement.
{"material": "amorphous Sc₀.₈B₀.₂O₁.₅ on 4H-SiC", "family": "amorphous insulators on GaN and silicon carbide", "design": {"channel": "4H-SiC", "host": "Sc", "guest": "B", "share": 0.2, "nitrogen": 0}, "what": "one periodic stack of amorphous Sc₀.₈B₀.₂O₁.₅ and 4H-SiC(0001), with two interfaces", "formula": "Sc32B8C120H24O72Si120", "method": "Quenched from the melt with the learned potential PET-MAD, and partly relaxed in r²SCAN with the channel's inner planes held. The barriers use this stack's line-up, HSE06 edges for the channel, and dielectric-dependent PBE0 edges for the vibrating glass. The channel is two mirrored halves, whose backs are capped with hydrogen and face each other across a gap.", "check_against_measurements": {"summary": "Barriers for holes were compared with 18 photoemission values from three groups, mostly of simple oxides on GaN. A change of insulator within one group's values was 0.63 eV off, against 1.03 eV for predicting no change, but among the metal oxides alone it was hardly better than predicting no change. Barriers for electrons failed the same check (1.6 eV off, no better than no change), and oxynitrides, the interface's own dipole and the other properties are unchecked.", "properties": {"barrier for holes": {"bar": "missed, with an error in a change of 0.63 eV, where 0.5 was allowed and predicting no change gives 1.03", "least_change_taken_as_resolved": "0.65 eV"}}, "failed": {"barrier for electrons": "an error in a change of 1.63 eV, against a bar of 0.50 and 1.60 for predicting no change"}}, "known_limit": "Against 12 measured cases on GaN and SiC, ten of this method's conduction edges were within about 0.8 eV, as often high as low. MgO's was about 3 eV too low, and that of an oxide of Al and Ti 1.5 eV too high. So a change in the barrier for electrons between insulators was no better than predicting none.", "caveats": ["By our own rule, a cell is partly crystallised if its cations' strongest Bragg peak is over half a perfect crystal's. Glassy ones have 0.15 to 0.4 of it, and some lie between.", "The hybrid's gaps of these glasses can miss those of real films by about 2 eV either way. Silica's is 9.9 eV against a measured 8.9 (Afanas'ev and Stesmans, 2000), and MgO's barriers on GaN are 2.3 eV for holes and 0.1 for electrons, against a measured 1.2 and 2.8 (Supardan and colleagues, 2019)."], "quench_ps": 13.8, "partly_crystallised": false, "strongest_bragg_peak_of_the_cations": 0.257, "barriers_ev": {"electrons": 1.395, "holes": 1.899}, "r2scan_gap_at_one_k_point_ev": 1.386, "largest_force_left_ev_angstrom": 0.1, "structure_from_learned_potential": {"lattice_angstrom": [[9.228, 5.328, 0.0], [-9.228, 5.328, 0.0], [0.0, 0.0, 48.713]], "sites_fractional": [["Si", 0.9996, 0.5067, 0.562], ["Si", 0.1689, 0.8394, 0.5633], ["Si", 0.0061, 0.006, 0.5609], ["Si", 0.1663, 0.3372, 0.5633], ["Si", 0.3337, 0.6689, 0.563], ["Si", 0.3355, 0.1747, 0.5628], ["Si", 0.5009, 0.5023, 0.5624], ["Si", 0.6678, 0.8353, 0.5631], ["Si", 0.5021, 0.0035, 0.5644], ["Si", 0.6676, 0.3376, 0.5636], ["Si", 0.8333, 0.6739, 0.562], ["Si", 0.8338, 0.1699, 0.5634], ["C", 0.1689, 0.6725, 0.55], ["C", 0.3353, 0.0052, 0.551], ["C", 0.1697, 0.1738, 0.5491], ["C", 0.333, 0.502, 0.55], ["C", 0.5011, 0.8362, 0.5506], ["C", 0.5018, 0.3369, 0.5494], ["C", 0.666, 0.6696, 0.5493], ["C", 0.8346, 0.0028, 0.5502], ["C", 0.6678, 0.1696, 0.5506], ["C", 0.8329, 0.5049, 0.5498], ["C", 0.003, 0.837, 0.5491], ["C", 0.0001, 0.3376, 0.5504], ["Si", 0.1672, 0.668, 0.5111], ["Si", 0.3337, 0.0009, 0.5115], ["Si", 0.1676, 0.1684, 0.5107], ["Si", 0.3331, 0.5, 0.5111], ["Si", 0.5002, 0.8338, 0.5114], ["Si", 0.5003, 0.3338, 0.511], ["Si", 0.6663, 0.667, 0.5108], ["Si", 0.833, 0.0004, 0.5111], ["Si", 0.6667, 0.167, 0.5115], ["Si", 0.8328, 0.5006, 0.5111], ["Si", 0.0007, 0.8336, 0.5107], ["Si", 0.9998, 0.3338, 0.5112], ["C", 0.1667, 0.5, 0.4981], ["C", 0.3333, 0.8333, 0.4981], ["C", 0.1667, 1.0, 0.4981], ["C", 0.3333, 0.3333, 0.4981], ["C", 0.5, 0.6667, 0.4981], ["C", 0.5, 0.1667, 0.4981], ["C", 0.6667, 0.5, 0.4981], ["C", 0.8333, 0.8333, 0.4981], ["C", 0.6667, 1.0, 0.4981], ["C", 0.8333, 0.3333, 0.4981], ["C", 0.0, 0.6667, 0.4981], ["C", 0.0, 0.1667, 0.4981], ["Si", 0.1667, 0.5, 0.4592], ["Si", 0.3333, 0.8333, 0.4592], ["Si", 0.1667, 1.0, 0.4592], ["Si", 0.3333, 0.3333, 0.4592], ["Si", 0.5, 0.6667, 0.4592], ["Si", 0.5, 0.1667, 0.4592], ["Si", 0.6667, 0.5, 0.4592], ["Si", 0.8333, 0.8333, 0.4592], ["Si", 0.6667, 1.0, 0.4592], ["Si", 0.8333, 0.3333, 0.4592], ["Si", 0.0, 0.6667, 0.4592], ["Si", 0.0, 0.1667, 0.4592], ["C", 0.1667, 0.6667, 0.4462], ["C", 0.3333, 0.0, 0.4462], ["C", 0.1667, 0.1667, 0.4462], ["C", 0.3333, 0.5, 0.4462], ["C", 0.5, 0.8333, 0.4462], ["C", 0.5, 0.3333, 0.4462], ["C", 0.6667, 0.6667, 0.4462], ["C", 0.8333, 0.0, 0.4462], ["C", 0.6667, 0.1667, 0.4462], ["C", 0.8333, 0.5, 0.4462], ["C", 0.0, 0.8333, 0.4462], ["C", 0.0, 0.3333, 0.4462], ["Si", 0.1667, 0.6667, 0.4075], ["Si", 0.3333, 0.0, 0.4075], ["Si", 0.1667, 0.1667, 0.4075], ["Si", 0.3333, 0.5, 0.4075], ["Si", 0.5, 0.8333, 0.4075], ["Si", 0.5, 0.3333, 0.4075], ["Si", 0.6667, 0.6667, 0.4075], ["Si", 0.8333, 0.0, 0.4075], ["Si", 0.6667, 0.1667, 0.4075], ["Si", 0.8333, 0.5, 0.4075], ["Si", 0.0, 0.8333, 0.4075], ["Si", 0.0, 0.3333, 0.4075], ["C", 1.0, 0.5, 0.3947], ["C", 0.1667, 0.8333, 0.3947], ["C", 0.0, 0.0, 0.3947], ["C", 0.1667, 0.3333, 0.3947], ["C", 0.3333, 0.6667, 0.3947], ["C", 0.3333, 0.1667, 0.3947], ["C", 0.5, 0.5, 0.3947], ["C", 0.6667, 0.8333, 0.3947], ["C", 0.5, 1.0, 0.3947], ["C", 0.6667, 0.3333, 0.3947], ["C", 0.8333, 0.6667, 0.3947], ["C", 0.8333, 0.1667, 0.3947], ["Si", 1.0, 0.5, 0.3558], ["Si", 0.1667, 0.8333, 0.3558], ["Si", 0.0, 0.0, 0.3558], ["Si", 0.1667, 0.3333, 0.3558], ["Si", 0.3333, 0.6667, 0.3558], ["Si", 0.3333, 0.1667, 0.3558], ["Si", 0.5, 0.5, 0.3558], ["Si", 0.6667, 0.8333, 0.3558], ["Si", 0.5, 1.0, 0.3558], ["Si", 0.6667, 0.3333, 0.3558], ["Si", 0.8333, 0.6667, 0.3558], ["Si", 0.8333, 0.1667, 0.3558], ["C", 0.1667, 0.6667, 0.3429], ["C", 0.3333, 0.0, 0.3429], ["C", 0.1667, 0.1667, 0.3429], ["C", 0.3333, 0.5, 0.3429], ["C", 0.5, 0.8333, 0.3429], ["C", 0.5, 0.3333, 0.3429], ["C", 0.6667, 0.6667, 0.3429], ["C", 0.8333, 0.0, 0.3429], ["C", 0.6667, 0.1667, 0.3429], ["C", 0.8333, 0.5, 0.3429], ["C", 0.0, 0.8333, 0.3429], ["C", 0.0, 0.3333, 0.3429], ["H", 0.1667, 0.6667, 0.3209], ["H", 0.3333, 0.0, 0.3209], ["H", 0.1667, 0.1667, 0.3209], ["H", 0.3333, 0.5, 0.3209], ["H", 0.5, 0.8333, 0.3209], ["H", 0.5, 0.3333, 0.3209], ["H", 0.6667, 0.6667, 0.3209], ["H", 0.8333, 0.0, 0.3209], ["H", 0.6667, 0.1667, 0.3209], ["H", 0.8333, 0.5, 0.3209], ["H", 0.0, 0.8333, 0.3209], ["H", 0.0, 0.3333, 0.3209], ["Si", 0.999, 0.4997, 0.0071], ["Si", 0.1669, 0.8354, 0.9994], ["Si", 0.0007, 0.0027, 1.0], ["Si", 0.1692, 0.3333, 0.0014], ["Si", 0.3301, 0.6645, 0.0001], ["Si", 0.3293, 0.1638, 0.9976], ["Si", 0.4987, 0.5013, 0.9984], ["Si", 0.6659, 0.8342, 0.0005], ["Si", 0.499, 0.9992, 0.0002], ["Si", 0.6657, 0.3249, 0.9963], ["Si", 0.8333, 0.6696, 0.9988], ["Si", 0.8322, 0.1635, 0.001], ["C", 0.1656, 0.6676, 0.0133], ["C", 0.333, 0.0003, 0.0127], ["C", 0.1673, 0.1672, 0.0135], ["C", 0.3343, 0.5008, 0.013], ["C", 0.4968, 0.8312, 0.0128], ["C", 0.5008, 0.3328, 0.0098], ["C", 0.6656, 0.6653, 0.0126], ["C", 0.8331, 0.9994, 0.0136], ["C", 0.6664, 0.165, 0.013], ["C", 0.8301, 0.4981, 0.011], ["C", 0.9997, 0.8336, 0.0123], ["C", 0.9999, 0.3326, 0.0133], ["Si", 0.1672, 0.6677, 0.0525], ["Si", 0.3333, 0.0007, 0.0513], ["Si", 0.1674, 0.1665, 0.0517], ["Si", 0.3346, 0.5004, 0.0517], ["Si", 0.4996, 0.833, 0.0516], ["Si", 0.5, 0.3328, 0.0502], ["Si", 0.6663, 0.6664, 0.0514], ["Si", 0.833, 0.9995, 0.0519], ["Si", 0.6658, 0.1661, 0.0515], ["Si", 0.8316, 0.4995, 0.0517], ["Si", 0.9999, 0.8339, 0.0513], ["Si", 0.9999, 0.3326, 0.0527], ["C", 0.1667, 0.5, 0.0645], ["C", 0.3333, 0.8333, 0.0645], ["C", 0.1667, 1.0, 0.0645], ["C", 0.3333, 0.3333, 0.0645], ["C", 0.5, 0.6667, 0.0645], ["C", 0.5, 0.1667, 0.0645], ["C", 0.6667, 0.5, 0.0645], ["C", 0.8333, 0.8333, 0.0645], ["C", 0.6667, 1.0, 0.0645], ["C", 0.8333, 0.3333, 0.0645], ["C", 0.0, 0.6667, 0.0645], ["C", 0.0, 0.1667, 0.0645], ["Si", 0.1667, 0.5, 0.1034], ["Si", 0.3333, 0.8333, 0.1034], ["Si", 0.1667, 1.0, 0.1034], ["Si", 0.3333, 0.3333, 0.1034], ["Si", 0.5, 0.6667, 0.1034], ["Si", 0.5, 0.1667, 0.1034], ["Si", 0.6667, 0.5, 0.1034], ["Si", 0.8333, 0.8333, 0.1034], ["Si", 0.6667, 1.0, 0.1034], ["Si", 0.8333, 0.3333, 0.1034], ["Si", 0.0, 0.6667, 0.1034], ["Si", 0.0, 0.1667, 0.1034], ["C", 0.1667, 0.6667, 0.1163], ["C", 0.3333, 0.0, 0.1163], ["C", 0.1667, 0.1667, 0.1163], ["C", 0.3333, 0.5, 0.1163], ["C", 0.5, 0.8333, 0.1163], ["C", 0.5, 0.3333, 0.1163], ["C", 0.6667, 0.6667, 0.1163], ["C", 0.8333, 0.0, 0.1163], ["C", 0.6667, 0.1667, 0.1163], ["C", 0.8333, 0.5, 0.1163], ["C", 0.0, 0.8333, 0.1163], ["C", 0.0, 0.3333, 0.1163], ["Si", 0.1667, 0.6667, 0.1551], ["Si", 0.3333, 0.0, 0.1551], ["Si", 0.1667, 0.1667, 0.1551], ["Si", 0.3333, 0.5, 0.1551], ["Si", 0.5, 0.8333, 0.1551], ["Si", 0.5, 0.3333, 0.1551], ["Si", 0.6667, 0.6667, 0.1551], ["Si", 0.8333, 0.0, 0.1551], ["Si", 0.6667, 0.1667, 0.1551], ["Si", 0.8333, 0.5, 0.1551], ["Si", 0.0, 0.8333, 0.1551], ["Si", 0.0, 0.3333, 0.1551], ["C", 1.0, 0.5, 0.1679], ["C", 0.1667, 0.8333, 0.1679], ["C", 0.0, 0.0, 0.1679], ["C", 0.1667, 0.3333, 0.1679], ["C", 0.3333, 0.6667, 0.1679], ["C", 0.3333, 0.1667, 0.1679], ["C", 0.5, 0.5, 0.1679], ["C", 0.6667, 0.8333, 0.1679], ["C", 0.5, 1.0, 0.1679], ["C", 0.6667, 0.3333, 0.1679], ["C", 0.8333, 0.6667, 0.1679], ["C", 0.8333, 0.1667, 0.1679], ["Si", 1.0, 0.5, 0.2067], ["Si", 0.1667, 0.8333, 0.2067], ["Si", 0.0, 0.0, 0.2067], ["Si", 0.1667, 0.3333, 0.2067], ["Si", 0.3333, 0.6667, 0.2067], ["Si", 0.3333, 0.1667, 0.2067], ["Si", 0.5, 0.5, 0.2067], ["Si", 0.6667, 0.8333, 0.2067], ["Si", 0.5, 1.0, 0.2067], ["Si", 0.6667, 0.3333, 0.2067], ["Si", 0.8333, 0.6667, 0.2067], ["Si", 0.8333, 0.1667, 0.2067], ["C", 0.1667, 0.6667, 0.2197], ["C", 0.3333, 0.0, 0.2197], ["C", 0.1667, 0.1667, 0.2197], ["C", 0.3333, 0.5, 0.2197], ["C", 0.5, 0.8333, 0.2197], ["C", 0.5, 0.3333, 0.2197], ["C", 0.6667, 0.6667, 0.2197], ["C", 0.8333, 0.0, 0.2197], ["C", 0.6667, 0.1667, 0.2197], ["C", 0.8333, 0.5, 0.2197], ["C", 0.0, 0.8333, 0.2197], ["C", 0.0, 0.3333, 0.2197], ["H", 0.1667, 0.6667, 0.2417], ["H", 0.3333, 0.0, 0.2417], ["H", 0.1667, 0.1667, 0.2417], ["H", 0.3333, 0.5, 0.2417], ["H", 0.5, 0.8333, 0.2417], ["H", 0.5, 0.3333, 0.2417], ["H", 0.6667, 0.6667, 0.2417], ["H", 0.8333, 0.0, 0.2417], ["H", 0.6667, 0.1667, 0.2417], ["H", 0.8333, 0.5, 0.2417], ["H", 0.0, 0.8333, 0.2417], ["H", 0.0, 0.3333, 0.2417], ["O", 0.1557, 0.3634, 0.9152], ["O", 0.8995, 0.2903, 0.7453], ["O", 0.0038, 0.5228, 0.5954], ["Sc", 0.6857, 0.1409, 0.942], ["O", 0.5461, 0.8384, 0.6472], ["O", 0.2427, 0.8009, 0.7493], ["O", 0.6779, 0.3031, 0.9636], ["Sc", 0.6722, 0.1766, 0.7272], ["O", 0.4894, 0.6956, 0.6894], ["O", 0.8517, 0.3, 0.81], ["O", 0.1169, 0.6539, 0.6444], ["O", 0.6565, 0.9872, 0.7398], ["Sc", 0.352, 0.1459, 0.6768], ["O", 0.7723, 0.7505, 0.652], ["O", 0.1753, 0.8348, 0.9663], ["O", 0.2892, 0.988, 0.6381], ["O", 0.8331, 0.1686, 0.5971], ["O", 0.0374, 0.8622, 0.6347], ["O", 0.5018, 0.5034, 0.5961], ["Sc", 0.0017, 0.374, 0.7091], ["O", 0.0081, 0.0162, 0.9669], ["Sc", 0.8424, 0.9941, 0.8949], ["Sc", 0.8642, 0.0571, 0.7462], ["O", 0.6712, 0.8269, 0.597], ["O", 0.2087, 0.941, 0.6971], ["Sc", 0.1637, 0.9892, 0.9401], ["B", 0.4704, 0.7871, 0.6717], ["O", 0.5704, 0.9451, 0.9172], ["O", 0.6604, 0.3136, 0.7549], ["B", 0.8692, 0.562, 0.6958], ["Sc", 0.158, 0.7302, 0.6834], ["O", 0.163, 0.6051, 0.7173], ["Sc", 0.5644, 0.7529, 0.7288], ["O", 0.4914, 0.5187, 0.964], ["Sc", 0.1498, 0.5105, 0.6228], ["O", 0.3338, 0.1924, 0.5964], ["Sc", 0.1628, 0.1783, 0.6215], ["O", 0.0205, 0.0349, 0.9147], ["Sc", 0.3566, 0.8451, 0.9394], ["O", 0.7967, 0.2309, 0.6932], ["O", 0.1183, 0.1024, 0.677], ["Sc", 0.299, 0.0017, 0.7348], ["Sc", 0.3756, 0.4585, 0.6747], ["O", 0.3068, 0.6557, 0.9668], ["Sc", 0.7808, 0.6495, 0.734], ["O", 0.1306, 0.9238, 0.7997], ["Sc", 0.0174, 0.1861, 0.9408], ["O", 0.9261, 0.3204, 0.6367], ["O", 0.8394, 0.6964, 0.5954], ["Sc", 0.5007, 0.34, 0.7352], ["O", 0.5572, 0.1997, 0.6516], ["O", 0.2779, 0.9345, 0.9179], ["O", 0.3812, 0.8422, 0.6773], ["B", 0.2627, 0.6914, 0.7374], ["O", 0.7763, 0.5256, 0.6466], ["O", 0.1662, 0.8374, 0.5977], ["O", 0.3171, 0.5452, 0.6446], ["Sc", 0.3036, 0.4995, 0.941], ["Sc", 0.8552, 0.4074, 0.7739], ["B", 0.7061, 0.6059, 0.6503], ["O", 0.5067, 0.9989, 0.9665], ["O", 0.0472, 0.5787, 0.7968], ["Sc", 0.0775, 0.7534, 0.7773], ["O", 0.1468, 0.3421, 0.6859], ["O", 0.8239, 0.6692, 0.9655], ["O", 0.8446, 0.1663, 0.9675], ["O", 0.9449, 0.711, 0.7], ["Sc", 0.513, 0.3437, 0.6212], ["O", 0.3749, 0.6781, 0.7453], ["Sc", 0.0094, 0.4704, 0.8315], ["O", 0.938, 0.1033, 0.6338], ["Sc", 0.4942, 0.6605, 0.6211], ["O", 0.3091, 0.1487, 0.9647], ["O", 0.3341, 0.1832, 0.7572], ["O", 0.0249, 0.0142, 0.594], ["Sc", 0.0101, 0.9312, 0.7054], ["B", 0.0946, 0.1982, 0.6913], ["Sc", 0.6755, 0.6886, 0.9461], ["O", 0.0887, 0.3381, 0.8385], ["O", 0.007, 0.1413, 0.7144], ["B", 0.5563, 0.8114, 0.914], ["O", 0.573, 0.5676, 0.7393], ["B", 0.9, 0.1973, 0.6222], ["O", 0.6758, 0.7928, 0.909], ["Sc", 0.9541, 0.6439, 0.6212], ["O", 0.88, 0.6094, 0.7629], ["O", 0.8836, 0.0926, 0.8598], ["Sc", 0.775, 0.3302, 0.6612], ["Sc", 0.4783, 0.9894, 0.6367], ["O", 0.1573, 0.335, 0.5977], ["O", 0.3298, 0.6565, 0.5967], ["O", 0.4247, 0.6916, 0.9195], ["Sc", 0.0191, 0.3113, 0.8805], ["O", 0.9485, 0.5043, 0.685], ["O", 0.1667, 0.3401, 0.9681], ["Sc", 0.9266, 0.1689, 0.8206], ["O", 0.6623, 0.3439, 0.5966], ["O", 0.0824, 0.9436, 0.7446], ["B", 0.1695, 0.9017, 0.6233], ["O", 0.8051, 0.8508, 0.7279], ["O", 0.7327, 0.4818, 0.7053], ["Sc", 0.8576, 0.8857, 0.6203], ["O", 0.5579, 0.5279, 0.6486], ["O", 0.4784, 0.1419, 0.7137], ["O", 0.8572, 0.1691, 0.9142], ["O", 0.6674, 0.835, 0.9672], ["O", 0.3331, 0.2782, 0.6467], ["O", 0.9716, 0.4521, 0.8711], ["Sc", 0.1431, 0.0749, 0.7776], ["O", 0.3923, 0.3208, 0.7], ["O", 0.5029, 0.0004, 0.5976], ["O", 0.9608, 0.0935, 0.784]]}, "structure_after_r2scan": {"lattice_angstrom": [[9.228, 5.328, 0.0], [-9.228, 5.328, 0.0], [0.0, 0.0, 48.713]], "sites_fractional": [["Si", 0.9995, 0.5029, 0.5619], ["Si", 0.1677, 0.8353, 0.5632], ["Si", 0.0048, 0.0018, 0.5604], ["Si", 0.1654, 0.3343, 0.5627], ["Si", 0.3348, 0.666, 0.5634], ["Si", 0.3337, 0.1699, 0.5622], ["Si", 0.5005, 0.4982, 0.5626], ["Si", 0.6666, 0.832, 0.563], ["Si", 0.5012, 0.0008, 0.5638], ["Si", 0.6667, 0.3341, 0.5634], ["Si", 0.8333, 0.67, 0.5618], ["Si", 0.8333, 0.1667, 0.5632], ["C", 0.1693, 0.6693, 0.5503], ["C", 0.3339, 0.0015, 0.5507], ["C", 0.1684, 0.1705, 0.5489], ["C", 0.3333, 0.4996, 0.5501], ["C", 0.5005, 0.8336, 0.5506], ["C", 0.5008, 0.3335, 0.5494], ["C", 0.6654, 0.6663, 0.5495], ["C", 0.8339, 1.0, 0.5501], ["C", 0.6675, 0.167, 0.5505], ["C", 0.8327, 0.5016, 0.5498], ["C", 0.0024, 0.8338, 0.5489], ["C", 0.9992, 0.3345, 0.5501], ["Si", 0.1675, 0.6676, 0.5112], ["Si", 0.3333, 0.0001, 0.5114], ["Si", 0.1673, 0.1679, 0.5106], ["Si", 0.3333, 0.4997, 0.5112], ["Si", 0.5, 0.8332, 0.5114], ["Si", 0.5002, 0.3334, 0.511], ["Si", 0.6661, 0.6663, 0.5109], ["Si", 0.8328, 0.9997, 0.5111], ["Si", 0.6667, 0.1666, 0.5114], ["Si", 0.8328, 0.5, 0.5111], ["Si", 0.0007, 0.833, 0.5106], ["Si", 0.9996, 0.3333, 0.5111], ["C", 0.1667, 0.5, 0.4981], ["C", 0.3333, 0.8333, 0.4981], ["C", 0.1667, 1.0, 0.4981], ["C", 0.3333, 0.3333, 0.4981], ["C", 0.5, 0.6667, 0.4981], ["C", 0.5, 0.1667, 0.4981], ["C", 0.6667, 0.5, 0.4981], ["C", 0.8333, 0.8333, 0.4981], ["C", 0.6667, 1.0, 0.4981], ["C", 0.8333, 0.3333, 0.4981], ["C", 0.0, 0.6667, 0.4981], ["C", 0.0, 0.1667, 0.4981], ["Si", 0.1667, 0.5, 0.4592], ["Si", 0.3333, 0.8333, 0.4592], ["Si", 0.1667, 1.0, 0.4592], ["Si", 0.3333, 0.3333, 0.4592], ["Si", 0.5, 0.6667, 0.4592], ["Si", 0.5, 0.1667, 0.4592], ["Si", 0.6667, 0.5, 0.4592], ["Si", 0.8333, 0.8333, 0.4592], ["Si", 0.6667, 1.0, 0.4592], ["Si", 0.8333, 0.3333, 0.4592], ["Si", 0.0, 0.6667, 0.4592], ["Si", 0.0, 0.1667, 0.4592], ["C", 0.1667, 0.6667, 0.4462], ["C", 0.3333, 0.0, 0.4462], ["C", 0.1667, 0.1667, 0.4462], ["C", 0.3333, 0.5, 0.4462], ["C", 0.5, 0.8333, 0.4462], ["C", 0.5, 0.3333, 0.4462], ["C", 0.6667, 0.6667, 0.4462], ["C", 0.8333, 0.0, 0.4462], ["C", 0.6667, 0.1667, 0.4462], ["C", 0.8333, 0.5, 0.4462], ["C", 0.0, 0.8333, 0.4462], ["C", 0.0, 0.3333, 0.4462], ["Si", 0.1667, 0.6667, 0.4075], ["Si", 0.3333, 0.0, 0.4075], ["Si", 0.1667, 0.1667, 0.4075], ["Si", 0.3333, 0.5, 0.4075], ["Si", 0.5, 0.8333, 0.4075], ["Si", 0.5, 0.3333, 0.4075], ["Si", 0.6667, 0.6667, 0.4075], ["Si", 0.8333, 0.0, 0.4075], ["Si", 0.6667, 0.1667, 0.4075], ["Si", 0.8333, 0.5, 0.4075], ["Si", 0.0, 0.8333, 0.4075], ["Si", 0.0, 0.3333, 0.4075], ["C", 1.0, 0.5, 0.3947], ["C", 0.1667, 0.8333, 0.3947], ["C", 0.0, 0.0, 0.3947], ["C", 0.1667, 0.3333, 0.3947], ["C", 0.3333, 0.6667, 0.3947], ["C", 0.3333, 0.1667, 0.3947], ["C", 0.5, 0.5, 0.3947], ["C", 0.6667, 0.8333, 0.3947], ["C", 0.5, 1.0, 0.3947], ["C", 0.6667, 0.3333, 0.3947], ["C", 0.8333, 0.6667, 0.3947], ["C", 0.8333, 0.1667, 0.3947], ["Si", 1.0, 0.5, 0.3558], ["Si", 0.1667, 0.8333, 0.3558], ["Si", 0.0, 0.0, 0.3558], ["Si", 0.1667, 0.3333, 0.3558], ["Si", 0.3333, 0.6667, 0.3558], ["Si", 0.3333, 0.1667, 0.3558], ["Si", 0.5, 0.5, 0.3558], ["Si", 0.6667, 0.8333, 0.3558], ["Si", 0.5, 1.0, 0.3558], ["Si", 0.6667, 0.3333, 0.3558], ["Si", 0.8333, 0.6667, 0.3558], ["Si", 0.8333, 0.1667, 0.3558], ["C", 0.1667, 0.6667, 0.3429], ["C", 0.3333, 0.0, 0.3429], ["C", 0.1667, 0.1667, 0.3429], ["C", 0.3333, 0.5, 0.3429], ["C", 0.5, 0.8333, 0.3429], ["C", 0.5, 0.3333, 0.3429], ["C", 0.6667, 0.6667, 0.3429], ["C", 0.8333, 0.0, 0.3429], ["C", 0.6667, 0.1667, 0.3429], ["C", 0.8333, 0.5, 0.3429], ["C", 0.0, 0.8333, 0.3429], ["C", 0.0, 0.3333, 0.3429], ["H", 0.1667, 0.6667, 0.3209], ["H", 0.3333, 0.0, 0.3209], ["H", 0.1667, 0.1667, 0.3209], ["H", 0.3333, 0.5, 0.3209], ["H", 0.5, 0.8333, 0.3209], ["H", 0.5, 0.3333, 0.3209], ["H", 0.6667, 0.6667, 0.3209], ["H", 0.8333, 0.0, 0.3209], ["H", 0.6667, 0.1667, 0.3209], ["H", 0.8333, 0.5, 0.3209], ["H", 0.0, 0.8333, 0.3209], ["H", 0.0, 0.3333, 0.3209], ["Si", 0.9987, 0.4992, 0.0071], ["Si", 0.1663, 0.8346, 0.9994], ["Si", 0.0004, 0.0019, 0.0001], ["Si", 0.1682, 0.3328, 0.0013], ["Si", 0.329, 0.6633, 0.0], ["Si", 0.3285, 0.163, 0.9973], ["Si", 0.4977, 0.4999, 0.9983], ["Si", 0.666, 0.833, 0.0001], ["Si", 0.499, 0.9983, 0.9997], ["Si", 0.666, 0.3251, 0.9965], ["Si", 0.834, 0.6682, 0.999], ["Si", 0.8314, 0.1623, 0.0012], ["C", 0.1651, 0.667, 0.0133], ["C", 0.3332, 0.9999, 0.0124], ["C", 0.1671, 0.167, 0.0134], ["C", 0.3337, 0.5, 0.013], ["C", 0.4969, 0.8306, 0.0125], ["C", 0.5002, 0.332, 0.0097], ["C", 0.6654, 0.6644, 0.0124], ["C", 0.8325, 0.9982, 0.0135], ["C", 0.6657, 0.1641, 0.0129], ["C", 0.8299, 0.4972, 0.0115], ["C", 0.9998, 0.8331, 0.0124], ["C", 0.9991, 0.3319, 0.0134], ["Si", 0.167, 0.6676, 0.0525], ["Si", 0.3333, 0.0006, 0.0511], ["Si", 0.1675, 0.1666, 0.0516], ["Si", 0.3346, 0.5002, 0.0516], ["Si", 0.4996, 0.8327, 0.0514], ["Si", 0.4997, 0.3325, 0.0501], ["Si", 0.6662, 0.6662, 0.0512], ["Si", 0.8328, 0.9991, 0.0518], ["Si", 0.6655, 0.1657, 0.0514], ["Si", 0.8317, 0.4992, 0.0518], ["Si", 1.0, 0.8338, 0.0512], ["Si", 0.9997, 0.3325, 0.0527], ["C", 0.1667, 0.5, 0.0645], ["C", 0.3333, 0.8333, 0.0645], ["C", 0.1667, 1.0, 0.0645], ["C", 0.3333, 0.3333, 0.0645], ["C", 0.5, 0.6667, 0.0645], ["C", 0.5, 0.1667, 0.0645], ["C", 0.6667, 0.5, 0.0645], ["C", 0.8333, 0.8333, 0.0645], ["C", 0.6667, 1.0, 0.0645], ["C", 0.8333, 0.3333, 0.0645], ["C", 0.0, 0.6667, 0.0645], ["C", 0.0, 0.1667, 0.0645], ["Si", 0.1667, 0.5, 0.1034], ["Si", 0.3333, 0.8333, 0.1034], ["Si", 0.1667, 1.0, 0.1034], ["Si", 0.3333, 0.3333, 0.1034], ["Si", 0.5, 0.6667, 0.1034], ["Si", 0.5, 0.1667, 0.1034], ["Si", 0.6667, 0.5, 0.1034], ["Si", 0.8333, 0.8333, 0.1034], ["Si", 0.6667, 1.0, 0.1034], ["Si", 0.8333, 0.3333, 0.1034], ["Si", 0.0, 0.6667, 0.1034], ["Si", 0.0, 0.1667, 0.1034], ["C", 0.1667, 0.6667, 0.1163], ["C", 0.3333, 0.0, 0.1163], ["C", 0.1667, 0.1667, 0.1163], ["C", 0.3333, 0.5, 0.1163], ["C", 0.5, 0.8333, 0.1163], ["C", 0.5, 0.3333, 0.1163], ["C", 0.6667, 0.6667, 0.1163], ["C", 0.8333, 0.0, 0.1163], ["C", 0.6667, 0.1667, 0.1163], ["C", 0.8333, 0.5, 0.1163], ["C", 0.0, 0.8333, 0.1163], ["C", 0.0, 0.3333, 0.1163], ["Si", 0.1667, 0.6667, 0.1551], ["Si", 0.3333, 0.0, 0.1551], ["Si", 0.1667, 0.1667, 0.1551], ["Si", 0.3333, 0.5, 0.1551], ["Si", 0.5, 0.8333, 0.1551], ["Si", 0.5, 0.3333, 0.1551], ["Si", 0.6667, 0.6667, 0.1551], ["Si", 0.8333, 0.0, 0.1551], ["Si", 0.6667, 0.1667, 0.1551], ["Si", 0.8333, 0.5, 0.1551], ["Si", 0.0, 0.8333, 0.1551], ["Si", 0.0, 0.3333, 0.1551], ["C", 1.0, 0.5, 0.1679], ["C", 0.1667, 0.8333, 0.1679], ["C", 0.0, 0.0, 0.1679], ["C", 0.1667, 0.3333, 0.1679], ["C", 0.3333, 0.6667, 0.1679], ["C", 0.3333, 0.1667, 0.1679], ["C", 0.5, 0.5, 0.1679], ["C", 0.6667, 0.8333, 0.1679], ["C", 0.5, 1.0, 0.1679], ["C", 0.6667, 0.3333, 0.1679], ["C", 0.8333, 0.6667, 0.1679], ["C", 0.8333, 0.1667, 0.1679], ["Si", 1.0, 0.5, 0.2067], ["Si", 0.1667, 0.8333, 0.2067], ["Si", 0.0, 0.0, 0.2067], ["Si", 0.1667, 0.3333, 0.2067], ["Si", 0.3333, 0.6667, 0.2067], ["Si", 0.3333, 0.1667, 0.2067], ["Si", 0.5, 0.5, 0.2067], ["Si", 0.6667, 0.8333, 0.2067], ["Si", 0.5, 1.0, 0.2067], ["Si", 0.6667, 0.3333, 0.2067], ["Si", 0.8333, 0.6667, 0.2067], ["Si", 0.8333, 0.1667, 0.2067], ["C", 0.1667, 0.6667, 0.2197], ["C", 0.3333, 0.0, 0.2197], ["C", 0.1667, 0.1667, 0.2197], ["C", 0.3333, 0.5, 0.2197], ["C", 0.5, 0.8333, 0.2197], ["C", 0.5, 0.3333, 0.2197], ["C", 0.6667, 0.6667, 0.2197], ["C", 0.8333, 0.0, 0.2197], ["C", 0.6667, 0.1667, 0.2197], ["C", 0.8333, 0.5, 0.2197], ["C", 0.0, 0.8333, 0.2197], ["C", 0.0, 0.3333, 0.2197], ["H", 0.1667, 0.6667, 0.2417], ["H", 0.3333, 0.0, 0.2417], ["H", 0.1667, 0.1667, 0.2417], ["H", 0.3333, 0.5, 0.2417], ["H", 0.5, 0.8333, 0.2417], ["H", 0.5, 0.3333, 0.2417], ["H", 0.6667, 0.6667, 0.2417], ["H", 0.8333, 0.0, 0.2417], ["H", 0.6667, 0.1667, 0.2417], ["H", 0.8333, 0.5, 0.2417], ["H", 0.0, 0.8333, 0.2417], ["H", 0.0, 0.3333, 0.2417], ["O", 0.1593, 0.3563, 0.9151], ["O", 0.8882, 0.2603, 0.7464], ["O", 0.0047, 0.5154, 0.5954], ["Sc", 0.6877, 0.1449, 0.9421], ["O", 0.5301, 0.8202, 0.6487], ["O", 0.24, 0.7713, 0.7505], ["O", 0.68, 0.3055, 0.9637], ["Sc", 0.6657, 0.1516, 0.7279], ["O", 0.4903, 0.6696, 0.6894], ["O", 0.8527, 0.2757, 0.8109], ["O", 0.1156, 0.6427, 0.6449], ["O", 0.6477, 0.9597, 0.7399], ["Sc", 0.3396, 0.1174, 0.6777], ["O", 0.7403, 0.722, 0.6467], ["O", 0.1743, 0.8339, 0.966], ["O", 0.2853, 0.9666, 0.6393], ["O", 0.8327, 0.1635, 0.5968], ["O", 0.0321, 0.8496, 0.6348], ["O", 0.5009, 0.4935, 0.5965], ["Sc", 0.9943, 0.3483, 0.7104], ["O", 0.008, 0.0141, 0.9671], ["Sc", 0.8136, 0.9855, 0.8977], ["Sc", 0.8546, 0.0312, 0.7484], ["O", 0.669, 0.822, 0.597], ["O", 0.2008, 0.9132, 0.6989], ["Sc", 0.1596, 0.9878, 0.9402], ["B", 0.4617, 0.7619, 0.6737], ["O", 0.5877, 0.9429, 0.9162], ["O", 0.6522, 0.2872, 0.7558], ["B", 0.8635, 0.5379, 0.6969], ["Sc", 0.1515, 0.7048, 0.6849], ["O", 0.1519, 0.5719, 0.7196], ["Sc", 0.5589, 0.7261, 0.7295], ["O", 0.4911, 0.5169, 0.9638], ["Sc", 0.1548, 0.5062, 0.6223], ["O", 0.3281, 0.1817, 0.5959], ["Sc", 0.1578, 0.1721, 0.6199], ["O", 0.0021, 0.0283, 0.9152], ["Sc", 0.3504, 0.8427, 0.9398], ["O", 0.7915, 0.2104, 0.6939], ["O", 0.1094, 0.073, 0.6803], ["Sc", 0.2956, 0.9719, 0.7363], ["Sc", 0.3663, 0.4301, 0.675], ["O", 0.3043, 0.6538, 0.9668], ["Sc", 0.7722, 0.6196, 0.7358], ["O", 0.1287, 0.8934, 0.8012], ["Sc", 0.0137, 0.1835, 0.9411], ["O", 0.9214, 0.3102, 0.637], ["O", 0.8409, 0.6886, 0.5952], ["Sc", 0.4901, 0.3102, 0.7361], ["O", 0.5542, 0.1822, 0.6513], ["O", 0.2784, 0.9375, 0.918], ["O", 0.369, 0.8066, 0.6824], ["B", 0.2555, 0.6587, 0.739], ["O", 0.7816, 0.5166, 0.6481], ["O", 0.1642, 0.8303, 0.5978], ["O", 0.3155, 0.523, 0.6444], ["Sc", 0.3021, 0.4968, 0.941], ["Sc", 0.8477, 0.3796, 0.7751], ["B", 0.6957, 0.58, 0.6497], ["O", 0.5068, 0.9977, 0.9659], ["O", 0.0506, 0.548, 0.7949], ["Sc", 0.0722, 0.7258, 0.7779], ["O", 0.1381, 0.3131, 0.6878], ["O", 0.8278, 0.6648, 0.9657], ["O", 0.842, 0.1636, 0.9677], ["O", 0.9335, 0.6863, 0.7012], ["Sc", 0.5027, 0.3187, 0.6211], ["O", 0.3691, 0.6455, 0.746], ["Sc", 0.0243, 0.4457, 0.8299], ["O", 0.9359, 0.0946, 0.6333], ["Sc", 0.5016, 0.648, 0.6224], ["O", 0.308, 0.1477, 0.9644], ["O", 0.325, 0.1521, 0.7582], ["O", 0.0228, 0.0057, 0.5935], ["Sc", 0.0052, 0.9049, 0.7088], ["B", 0.0879, 0.1707, 0.6942], ["Sc", 0.6782, 0.6819, 0.9466], ["O", 0.0874, 0.3026, 0.8385], ["O", 0.0026, 0.1157, 0.7178], ["B", 0.5493, 0.7994, 0.9143], ["O", 0.565, 0.538, 0.7398], ["B", 0.8972, 0.1895, 0.6222], ["O", 0.6601, 0.7673, 0.9094], ["Sc", 0.9509, 0.6308, 0.6213], ["O", 0.8704, 0.581, 0.7651], ["O", 0.8646, 0.0749, 0.862], ["Sc", 0.77, 0.3134, 0.6622], ["Sc", 0.4767, 0.9752, 0.6355], ["O", 0.1557, 0.3304, 0.5971], ["O", 0.3353, 0.6528, 0.5973], ["O", 0.4101, 0.6924, 0.9186], ["Sc", 0.0197, 0.2939, 0.8808], ["O", 0.9466, 0.4844, 0.6859], ["O", 0.1646, 0.3403, 0.9681], ["Sc", 0.9157, 0.1371, 0.8225], ["O", 0.6592, 0.3372, 0.5966], ["O", 0.0778, 0.9081, 0.7473], ["B", 0.165, 0.888, 0.6239], ["O", 0.7986, 0.8228, 0.7304], ["O", 0.7279, 0.4521, 0.7063], ["Sc", 0.8563, 0.8753, 0.6194], ["O", 0.549, 0.4891, 0.65], ["O", 0.4709, 0.1152, 0.7143], ["O", 0.8571, 0.1791, 0.9149], ["O", 0.6681, 0.8306, 0.9668], ["O", 0.3181, 0.2498, 0.6473], ["O", 0.989, 0.4435, 0.8692], ["Sc", 0.137, 0.0438, 0.7799], ["O", 0.3846, 0.2934, 0.7005], ["O", 0.5008, 0.9976, 0.597], ["O", 0.9519, 0.0598, 0.7859]]}, "definitions": "The barrier for holes is the channel's valence edge less the insulator's, and that for electrons is the insulator's conduction edge less the channel's. By our own rule, the glass's valence edge passes over one filled level for every 20 anions, which in oxides usually puts it 0.2 to 0.7 eV under the highest, and with nitrogen can put it further. Its conduction edge passes over up to as many empty levels that are spread over fewer than ten atoms.", "run_times": ["r²SCAN and HSE06 on the channel's crystal (8 atoms): 8 s on 16 vCPUs (Intel Xeon).", "melt, quench and vibrations of the glass with PET-MAD, 6 runs (110 atoms): 2,205 to 3,128 s each on 4 vCPUs (AMD EPYC).", "r²SCAN relaxation of the glass in the DFT code, 6 runs (110 atoms): 104 to 653 s each on 16 vCPUs (AMD EPYC, Intel Xeon).", "levels of the glass in the DFT code, once with HSE06 and twice with dielectric-dependent PBE0, 6 runs (110 atoms): 317 to 787 s each on 16 vCPUs (AMD EPYC, Intel Xeon).", "melt and quench of the insulator on the channel with PET-MAD, 10 runs (280 atoms): 692 to 1,556 s each on 16 vCPUs (AMD EPYC, Intel Xeon).", "r²SCAN relaxation of the stack in the DFT code, 10 runs (376 atoms): 175 to 470 s each on 16 vCPUs (Intel Xeon)."]}